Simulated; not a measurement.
{"material": "Pmmn CuTe(001) on P-3m1 PtSe₂(0001)", "family": "joints between two conductors", "design": {"substrate": "PtSe2", "film": "CuTe", "fit": 1}, "method": "One abrupt interface between two stoichiometric slabs in vacuum, at 0 K, with the film strained to the substrate. Indices are on the axes of each space group's standard setting. Each crystal was relaxed beforehand in r²SCAN+rVV10 in VASP. The learned potential PET-MAD ranked its faces and endings, and with D3 chose the arrangement, and but for magnetic metals and some other magnets set the film's thinning and inner displacements and each slab's far face, which DFT holds as they are. r²SCAN+rVV10 in our DFT code (PAW, 480 eV, dipole correction) relaxed up to 6 Å on each side of the interface, and the same atoms of each slab alone, for up to three pairs of endings. The values are those of the pair with the highest work of separation less the cost of its two cuts, which is the potential's less what the bare slabs gain in DFT.", "check_against_measurements": {"summary": "The works were compared with published values for 30 pairs. The 6 pairs of solid elements, whose values rest on estimated surface energies, were 0.27 J/m² off (root mean square), but the 24 of a metal on a carbide, nitride or boride, mostly measured as liquid drops and then raised by 28% (the median by which the solid metals' calculated surface energies exceed their liquids' measured surface tensions), were 1.3 J/m² too high on average, and their differences hardly beat predicting none (1.15 against 1.26 J/m²). The work functions of 41 faces, nearly all of elements, were 0.31 eV off, and 0.11 eV too low on average. Works between other compounds, and the distance, are unchecked. About a fifth of the library was added after this comparison: most of its magnets, ordered alloys and semimetals, every crystal of over 24 atoms, and those with Pr, Nd or a noble gas.", "properties": {"work of separation": {"bar": "missed, with an error in a change of 1.18 J/m², against a bar of 0.45 and 1.44 for predicting no change", "least_change_taken_as_resolved": "1.45 J/m²"}, "contact potential": {"bar": "missed, with an error in a change of 0.41 eV, against a bar of 0.30 and 0.82 for predicting no change", "least_change_taken_as_resolved": "0.45 eV"}}}, "warnings": ["Nothing tests how far the two crystals would react in time, or whether this interface could be grown. Other faces, endings or oxygen contents can give very different values."], "caution": "Some of these results are doubtful; see the notes after them.", "substrate": {"formula": "PtSe2", "space_group": "P-3m1", "lattice_lengths_A": [3.73, 3.73, 5.346], "face": "(0001)", "cells_in_the_ending": 1, "outer_planes_before_relaxing": "Se, Pt at 1.3 Å, Se at 2.6 Å", "on_the_relaxed_bare_face": "each element's outermost atom lies at a depth of 0.0 Å for Se and 1.3 Å for Pt", "bare_work_function_eV": 4.95}, "film": {"formula": "CuTe", "space_group": "Pmmn", "lattice_lengths_A": [3.195, 3.984, 7.101], "face": "(001)", "cells_in_the_ending": 1, "outer_planes_before_relaxing": "Te, Cu at 1.7 Å, Cu at 2.2 Å", "on_the_relaxed_bare_face": "each element's outermost atom lies at a depth of 0.0 Å for Te and 1.6 Å for Cu", "note": "The lattice lengths are the unstrained crystal's, and the bare levels the strained film's.", "bare_work_function_eV": 4.86}, "fit": "10 cells of CuTe(001) on 11 of PtSe₂(0001), with [100] along [1-100], in 132.6 Å² and 179 atoms; the film is strained by +3.0% and +1.1% in the plane and −2.6% along its normal", "values": {"work_of_separation_J_per_m2": 0.32, "shortest_distance_across_A": 3.62, "contact_potential_eV": -0.1}, "standard_errors": {"contact_potential_eV": 0.18}, "definitions": {"work_of_separation_J_per_m2": "The energy to part the interface into two relaxed slabs, with the film still strained.", "shortest_distance_across_A": "The shortest distance between an atom of the substrate and one of the film.", "contact_potential_eV": "The film's work function less the substrate's, on the bare faces that join.", "standard_errors": "Rough allowances for tied endings, a field in a slab, charge in r²SCAN's bands or a semimetal's gap on the k-mesh. They aren't statistical, and leave out the method's own error."}, "search": ["the learned potential PET-MAD, with D3's dispersion, relaxed 32 placings, and has a work of separation of 0.38 J/m² for this one", "PtSe₂ ends, before relaxing and in one cell of its face, in Se, Pt at 1.3 Å, Se at 2.6 Å", "CuTe ends, before relaxing and in one cell of its face, in Te, Cu at 1.7 Å, Cu at 2.2 Å"], "other_endings": [], "bonding": "shortest distance across 3.62 Å (Te–Se, the film's atom first); contacts within 1.17 times their covalent radii and 0.7 Å of both atoms' shortest: none", "structure": {"cell_A": [[0.0, 6.461, 0.0], [-20.517, -3.231, 0.0], [0.0, 0.0, 40.32]], "symbols": "Se Pt Se Se Pt Se Se Pt Se Se Pt Se Se Pt Se Se Pt Se Se Pt Se Se Pt Se Se Pt Se Se Pt Se Se Pt Se Se Pt Se Se Pt Se Se Pt Se Se Pt Se Se Pt Se Se Pt Se Se Pt Se Se Pt Se Se Pt Se Se Pt Se Se Pt Se Se Pt Se Se Pt Se Se Pt Se Se Pt Se Se Pt Se Se Pt Se Se Pt Se Se Pt Se Se Pt Se Se Pt Se Se Pt Se Te Cu Cu Te Te Cu Cu Te Te Cu Cu Te Te Cu Cu Te Te Cu Cu Te Te Cu Cu Te Te Cu Cu Te Te Cu Cu Te Te Cu Cu Te Te Cu Cu Te Te Cu Cu Te Te Cu Cu Te Te Cu Cu Te Te Cu Cu Te Te Cu Cu Te Te Cu Cu Te Te Cu Cu Te Te Cu Cu Te Te Cu Cu Te Te Cu Cu Te", "substrate_atoms": 99, "positions_from_the_learned_potential_A": [[-16.78, 1.08, 6.77], [-18.65, -0.0, 8.07], [-18.65, 2.15, 9.36], [-16.79, 1.08, 12.06], [-18.65, -0.0, 13.36], [-18.65, 2.15, 14.67], [-16.79, 1.08, 17.35], [-18.65, 0.0, 18.64], [-18.66, 2.16, 19.93], [-13.05, 1.08, 6.77], [-14.92, -0.0, 8.07], [-14.92, 2.15, 9.36], [-13.06, 1.08, 12.06], [-14.92, -0.0, 13.36], [-14.92, 2.15, 14.67], [-13.05, 1.08, 17.35], [-14.92, 0.0, 18.64], [-14.93, 2.16, 19.94], [-14.92, -2.15, 6.77], [-16.78, 3.23, 8.07], [-16.78, -1.08, 9.36], [-14.92, -2.15, 12.06], [-16.79, 3.23, 13.36], [-16.79, -1.08, 14.67], [-14.92, -2.15, 17.35], [-16.79, 3.24, 18.64], [-16.77, -1.08, 19.95], [-9.32, 1.08, 6.77], [-11.19, -0.0, 8.07], [-11.19, 2.15, 9.36], [-9.33, 1.08, 12.06], [-11.19, -0.0, 13.36], [-11.19, 2.15, 14.67], [-9.32, 1.08, 17.35], [-11.19, 0.01, 18.63], [-11.2, 2.16, 19.95], [-11.19, 4.31, 6.77], [-13.05, 3.23, 8.07], [-13.05, -1.08, 9.36], [-11.19, 4.31, 12.06], [-13.06, 3.23, 13.36], [-13.06, -1.08, 14.67], [-11.19, 4.31, 17.35], [-13.06, 3.23, 18.64], [-13.04, -1.07, 19.94], [-5.59, 1.08, 6.77], [-7.46, -0.0, 8.07], [-7.46, 2.15, 9.36], [-5.6, 1.08, 12.06], [-7.46, -0.0, 13.36], [-7.46, 2.15, 14.67], [-5.59, 1.08, 17.35], [-7.46, 0.01, 18.63], [-7.47, 2.16, 19.96], [-7.46, 4.31, 6.77], [-9.32, 3.23, 8.07], [-9.32, -1.08, 9.36], [-7.46, 4.31, 12.06], [-9.33, 3.23, 13.36], [-9.33, -1.08, 14.67], [-7.46, 4.31, 17.36], [-9.32, 3.23, 18.64], [-9.31, -1.07, 19.93], [-1.86, 1.08, 6.77], [-3.72, -0.0, 8.07], [-3.73, 2.15, 9.36], [-1.87, 1.08, 12.06], [-3.73, -0.0, 13.36], [-3.73, 2.15, 14.67], [-1.87, 1.08, 17.35], [-3.73, 0.01, 18.64], [-3.73, 2.16, 19.96], [-3.72, 4.31, 6.77], [-5.59, 3.23, 8.07], [-5.59, 5.38, 9.36], [-3.73, 4.31, 12.06], [-5.6, 3.23, 13.36], [-5.6, 5.38, 14.67], [-3.73, 4.31, 17.36], [-5.59, 3.23, 18.64], [-5.59, 5.39, 19.93], [-18.65, -2.15, 6.77], [-20.51, 3.23, 8.07], [-20.51, -1.08, 9.36], [-18.65, -2.15, 12.06], [0.0, 0.0, 13.36], [0.0, 2.15, 14.67], [-18.65, -2.15, 17.35], [-0.0, 0.01, 18.63], [-20.51, -1.07, 19.96], [-20.51, 1.08, 6.77], [-1.86, 3.23, 8.07], [-1.86, 5.38, 9.36], [0.0, 4.31, 12.06], [-1.87, 3.23, 13.36], [-1.87, 5.38, 14.67], [-20.52, 1.08, 17.36], [-1.86, 3.23, 18.65], [-1.87, 5.39, 19.93], [-7.77, 2.19, 33.55], [-5.72, 2.19, 31.93], [-7.76, 3.81, 31.41], [-5.72, 3.8, 29.8], [-7.77, 2.18, 26.8], [-5.72, 2.17, 25.2], [-7.77, 3.82, 24.67], [-5.72, 3.78, 23.06], [-3.67, 2.19, 33.55], [-1.62, 2.19, 31.93], [-3.66, 3.81, 31.41], [-1.61, 3.8, 29.8], [-3.67, 2.19, 26.79], [-1.61, 2.17, 25.2], [-3.66, 3.83, 24.67], [-1.61, 3.78, 23.06], [-20.08, -1.04, 33.55], [-18.03, -1.04, 31.93], [-20.07, 0.58, 31.41], [-18.03, 0.57, 29.8], [-20.08, -1.05, 26.8], [-18.03, -1.03, 25.2], [-20.08, 0.6, 24.68], [-18.02, 0.56, 23.06], [-15.98, -1.04, 33.55], [-13.93, -1.04, 31.93], [-15.97, 0.58, 31.41], [-13.92, 0.57, 29.8], [-15.97, -1.05, 26.81], [-13.92, -1.07, 25.2], [-15.97, 0.55, 24.68], [-13.92, 0.57, 23.07], [-11.88, -1.04, 33.55], [-9.82, -1.04, 31.93], [-11.87, 0.58, 31.41], [-9.82, 0.57, 29.8], [-11.87, -1.04, 26.81], [-9.82, -1.07, 25.19], [-11.87, 0.58, 24.68], [-9.83, 0.59, 23.07], [-7.77, -1.04, 33.55], [-5.72, 5.42, 31.93], [-7.76, 0.58, 31.41], [-5.72, 0.57, 29.8], [-7.77, -1.04, 26.81], [-5.72, 5.43, 25.18], [-7.77, 0.55, 24.67], [-5.72, 0.59, 23.04], [-3.67, 5.42, 33.55], [-1.62, 5.42, 31.93], [-3.66, 0.58, 31.41], [-1.61, 0.57, 29.8], [-3.67, 5.42, 26.81], [-1.61, 5.43, 25.19], [-3.67, 0.54, 24.66], [-1.61, 0.6, 23.04], [-20.08, 2.19, 33.55], [-18.03, 2.19, 31.93], [-20.07, -2.65, 31.41], [-18.03, -2.66, 29.8], [-20.08, 2.19, 26.81], [-18.02, 2.17, 25.2], [-20.08, -2.69, 24.67], [-18.03, -2.65, 23.06], [-15.98, 2.19, 33.55], [-13.93, 2.19, 31.93], [-15.97, 3.81, 31.41], [-13.92, 3.8, 29.8], [-15.98, 2.19, 26.81], [-13.92, 2.19, 25.2], [-15.98, 3.81, 24.68], [-13.93, 3.8, 23.06], [-11.88, 2.19, 33.55], [-9.82, 2.19, 31.93], [-11.87, 3.81, 31.41], [-9.82, 3.8, 29.8], [-11.87, 2.18, 26.81], [-9.82, 2.21, 25.2], [-11.88, 3.81, 24.67], [-9.83, 3.78, 23.06]], "relaxed_positions_A": [[-16.78, 1.08, 6.77], [-18.65, -0.0, 8.07], [-18.65, 2.15, 9.36], [-16.79, 1.08, 12.06], [-18.65, 0.0, 13.36], [-18.65, 2.15, 14.67], [-16.78, 1.09, 17.32], [-18.65, 0.01, 18.61], [-18.66, 2.16, 19.9], [-13.05, 1.08, 6.77], [-14.92, -0.0, 8.07], [-14.92, 2.15, 9.36], [-13.06, 1.08, 12.06], [-14.92, 0.0, 13.36], [-14.92, 2.15, 14.67], [-13.05, 1.09, 17.32], [-14.92, 0.01, 18.61], [-14.93, 2.17, 19.91], [-14.92, -2.15, 6.77], [-16.78, 3.23, 8.07], [-16.78, -1.08, 9.36], [-14.92, -2.15, 12.06], [-16.79, 3.23, 13.36], [-16.79, -1.08, 14.67], [-14.92, -2.14, 17.32], [-16.79, 3.24, 18.6], [-16.77, -1.06, 19.92], [-9.32, 1.08, 6.77], [-11.19, -0.0, 8.07], [-11.19, 2.15, 9.36], [-9.33, 1.08, 12.06], [-11.19, 0.0, 13.36], [-11.19, 2.15, 14.67], [-9.32, 1.09, 17.31], [-11.19, 0.01, 18.6], [-11.2, 2.17, 19.92], [-11.19, 4.31, 6.77], [-13.05, 3.23, 8.07], [-13.05, -1.08, 9.36], [-11.19, 4.31, 12.06], [-13.06, 3.23, 13.36], [-13.06, -1.08, 14.67], [-11.19, 4.32, 17.32], [-13.06, 3.24, 18.61], [-13.04, -1.07, 19.91], [-5.59, 1.08, 6.77], [-7.46, -0.0, 8.07], [-7.46, 2.15, 9.36], [-5.6, 1.08, 12.06], [-7.46, 0.0, 13.36], [-7.46, 2.15, 14.67], [-5.59, 1.09, 17.3], [-7.46, 0.01, 18.59], [-7.46, 2.17, 19.92], [-7.46, 4.31, 6.77], [-9.32, 3.23, 8.07], [-9.32, -1.08, 9.36], [-7.46, 4.31, 12.06], [-9.33, 3.23, 13.36], [-9.33, -1.08, 14.67], [-7.46, 4.31, 17.32], [-9.32, 3.24, 18.61], [-9.31, -1.07, 19.9], [-1.86, 1.08, 6.77], [-3.72, -0.0, 8.07], [-3.73, 2.15, 9.36], [-1.87, 1.08, 12.06], [-3.73, 0.0, 13.36], [-3.73, 2.15, 14.67], [-1.86, 1.09, 17.31], [-3.73, 0.01, 18.59], [-3.73, 2.17, 19.92], [-3.72, 4.31, 6.77], [-5.59, 3.23, 8.07], [-5.59, 5.38, 9.36], [-3.73, 4.31, 12.06], [-5.6, 3.23, 13.36], [-5.6, 5.38, 14.67], [-3.73, 4.31, 17.31], [-5.59, 3.24, 18.6], [-5.59, 5.39, 19.89], [-18.65, -2.15, 6.77], [-20.51, 3.23, 8.07], [-20.51, -1.08, 9.36], [-18.65, -2.15, 12.06], [0.0, 0.0, 13.36], [0.0, 2.15, 14.67], [-18.65, -2.14, 17.31], [-0.0, 0.01, 18.6], [-20.51, -1.06, 19.92], [-20.51, 1.08, 6.77], [-1.86, 3.23, 8.07], [-1.86, 5.38, 9.36], [0.0, 4.31, 12.06], [-1.87, 3.23, 13.36], [-1.87, 5.38, 14.67], [-20.51, 1.08, 17.32], [-1.86, 3.24, 18.6], [-1.87, 5.39, 19.89], [-7.77, 2.18, 33.76], [-5.72, 2.18, 32.15], [-7.76, 3.8, 31.62], [-5.72, 3.79, 30.01], [-7.77, 2.18, 26.84], [-5.72, 2.17, 25.25], [-7.77, 3.83, 24.72], [-5.72, 3.76, 23.12], [-3.67, 2.18, 33.76], [-1.62, 2.18, 32.15], [-3.66, 3.8, 31.62], [-1.61, 3.79, 30.01], [-3.67, 2.18, 26.83], [-1.61, 2.17, 25.25], [-3.67, 3.84, 24.72], [-1.61, 3.76, 23.13], [-20.08, -1.05, 33.76], [-18.03, -1.05, 32.15], [-20.07, 0.57, 31.62], [-18.03, 0.56, 30.01], [-20.08, -1.05, 26.84], [-18.03, -1.05, 25.26], [-20.08, 0.6, 24.72], [-18.02, 0.55, 23.13], [-15.98, -1.05, 33.76], [-13.93, -1.05, 32.15], [-15.97, 0.57, 31.62], [-13.92, 0.56, 30.01], [-15.97, -1.05, 26.85], [-13.92, -1.05, 25.26], [-15.98, 0.57, 24.73], [-13.93, 0.56, 23.13], [-11.88, -1.05, 33.76], [-9.82, -1.05, 32.15], [-11.87, 0.57, 31.62], [-9.82, 0.56, 30.01], [-11.87, -1.05, 26.86], [-9.82, -1.05, 25.25], [-11.88, 0.55, 24.72], [-9.83, 0.58, 23.12], [-7.77, -1.05, 33.76], [-5.72, 5.41, 32.15], [-7.76, 0.57, 31.62], [-5.72, 0.56, 30.01], [-7.77, -1.05, 26.86], [-5.72, 5.42, 25.24], [-7.77, 0.53, 24.71], [-5.72, 0.59, 23.11], [-3.67, 5.41, 33.76], [-1.62, 5.41, 32.15], [-3.66, 0.57, 31.62], [-1.61, 0.56, 30.01], [-3.67, 5.41, 26.86], [-1.61, 5.42, 25.25], [-3.67, 0.52, 24.71], [-1.61, 0.59, 23.12], [-20.08, 2.18, 33.76], [-18.03, 2.18, 32.15], [-20.07, -2.66, 31.62], [-18.03, -2.67, 30.01], [-20.08, 2.18, 26.86], [-18.03, 2.18, 25.25], [-20.08, -2.7, 24.72], [-18.02, -2.65, 23.12], [-15.98, 2.18, 33.76], [-13.93, 2.18, 32.15], [-15.97, 3.8, 31.62], [-13.92, 3.79, 30.01], [-15.98, 2.18, 26.86], [-13.93, 2.18, 25.26], [-15.97, 3.79, 24.72], [-13.92, 3.79, 23.13], [-11.88, 2.18, 33.76], [-9.82, 2.18, 32.15], [-11.87, 3.8, 31.62], [-9.82, 3.79, 30.01], [-11.87, 2.18, 26.85], [-9.82, 2.18, 25.25], [-11.87, 3.81, 24.72], [-9.82, 3.77, 23.12]], "largest_force_eV_per_A": 0.022}, "notes_on_the_results": {"warnings": ["PtSe₂ has few states at its Fermi level, which its faces, strain or doping can therefore move, and it's calculated without spin–orbit coupling. On this k-mesh its slab shows a gap of 0.35 eV, within which that level is unsure, and the standard errors allow half of it.", "The calculated cell of PtSe₂ differs in shape from its measured one by over 5%, so the fit and the strains may not be the real crystal's."]}, "run_times": ["structure search with the learned potential PET-MAD and D3 (179 atoms): 285 s on 16 vCPUs (AMD EPYC).", "r²SCAN+rVV10 relaxation of a slab in our DFT code, 3 runs (80 to 179 atoms): 161 to 2,018 s each on 16 vCPUs (AMD EPYC).", "r²SCAN+rVV10 single point of a slab in our DFT code (179 atoms): 317 s on 60 vCPUs (Intel Xeon).", "r²SCAN+rVV10 single point of a slab in our DFT code, 2 runs (80 to 99 atoms): 122 to 270 s each on 16 vCPUs (AMD EPYC, Intel Xeon)."]}